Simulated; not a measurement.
{"formula": "CsFeS2", "space_group": "Immm", "property": "refractive index and optical absorption", "method": {"name": "r²SCAN+rVV10 by independent particles, moved to HSE06's gap, without excitons, local fields, phonons or spin–orbit coupling", "program": "dft", "known_error": "We have no test on magnets, and in our tests on 54 other crystals with direct gaps over 1.2 eV, it missed the refractive index measured below the gap by 3% on average."}, "notes": ["In a magnet one shift for all transitions is crude, and those within an ion's own shell, which colour many such crystals, are missing.", "HSE06 can open a false gap in a magnetic chalcogenide, pnictide or intermetallic compound of V, Cr, Fe, Co or Ni that is really a metal, or make a real gap far too wide: in one of our tests three times the measured one.", "The onsets share the error of HSE06's gap. In our tests on 44 magnetic insulators of 3d metals, HSE06 missed the measured gap, mostly an edge of absorption, by 0.7 eV on average, and was usually too wide.", "Coordinates of k are in the reciprocal axes of the conventional cell.", "The remaining notes are on the crystal's structure and ground state.", "Without a U, the gap in r²SCAN+rVV10 of a compound with moments on an open d shell can be several times too narrow.", "r²SCAN+rVV10 can choose the wrong magnetic order, or give one to a crystal that really has none."], "caution": "Some of these results are doubtful; see the notes after them.", "values": {"refractive_index_at_long_wavelengths": 2.21, "electronic_permittivity": 4.86, "refractive_index_at_589_nm": 2.4, "refractive_index_at_589_nm_by_polarisation": {"along a": 2.63, "along b": 2.32, "along c": 2.24}, "birefringence_at_long_wavelengths": 0.289, "birefringence_at_589_nm": 0.39, "abbe_number": null, "onset_of_direct_absorption_at_1_per_μm_eV": 2.78, "onset_above_band_gap_eV": 0.26, "onset_of_direct_absorption_at_10_per_μm_eV": 2.93, "direct_absorption_at_589_nm_per_μm": 0, "efficiency_of_an_ideal_solar_cell_0.5_μm_thick_by_direct_absorption_percent": 6.6}, "structure": {"cell": {"a": 5.436, "b": 7.103, "c": 11.737}, "sites": [["Cs", "4i", 0, 0, 0.3305], ["Fe", "4e", 0.2486, 0, 0], ["S", "4g", 0, 0.2485, 0], ["S", "4j", 0.5, 0, 0.1504]], "relaxed_in": "r²SCAN+rVV10", "starting_structure": "a measured one from the Crystallography Open Database"}, "ground_state": {"method": "r²SCAN+rVV10", "program": "dft", "energy_above_hull_meV_per_atom": 0, "magnetic_order": "antiferromagnetic"}, "notes_on_the_results": {"notes": ["Every transition is moved up by 1.18 eV, which makes the least direct gap 2.78 eV, as in HSE06. The band gap in HSE06 is 2.51 eV, and without phonons nothing is absorbed between the two.", "The transition across r²SCAN+rVV10's least direct gap, at a point near k = (0.42, 0, 0), is weak: its Kane energy 2|p|²/m is 0.23 eV, as a mean over polarisations (0.00 along a, 0.70 along b and 0.00 along c). The first transition at that point whose mean Kane energy is 1 eV or more lies 2.97 eV higher.", "Some polarisation reaches 1 per μm at 2.78 eV, and at 2.89 eV all of them do, a spread of 0.11 eV. By axis, it is first reached at 2.89 eV along a, 2.78 eV along b and 2.88 eV along c.", "Up to 10 eV, the mean ε₂, smoothed, has peaks of 6.0 at 3.4 eV, 5.2 at 4.0 eV, 4.0 at 5.2 eV and 3.9 at 8.1 eV.", "The mean index rises by 0.2395 from 656 to 486 nm, for an Abbe number of 5.9, which doesn't count, since with phonons the crystal would absorb some of that light across its indirect gap.", "Sunlight (AM1.5G) offers 6.0 mA/cm² above the band gap of 2.51 eV, of which a film 500 nm thick on a mirror, with no reflection at its front, absorbs 3.3 by direct transitions. With only the radiative loss of a perfect absorber with that gap, a film's efficiency would be 6.6%."]}, "run_times": {"this_property": ["HSE06 single point with band energies (8 atoms, 32 k-points, bands at 7 k-points, spin-polarised): 38 s on 16 vCPUs (AMD EPYC).", "r²SCAN+rVV10 single point with independent-particle optics, 2 runs (8 atoms, 192 k-points, spin-polarised): 32 s (1 k-point for the optics, 26 empty bands) and 2.2 min (51 empty bands) on 16 vCPUs (AMD EPYC).", "Together these used 54 vCPU-minutes."]}}